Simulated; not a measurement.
{"material": "amorphous Ge₃₅S₆₅", "nominal_atomic_percent": {"Ge": 35.0, "S": 65.0}, "how_its_cells_were_made": "A learned potential (a NEP) cooled 6 melts of about 100 atoms (starting temperature 1200 K) at 0.7 K/ps, under 0.3 GPa, and another, PET-MAD, annealed them. VASP, in r²SCAN+rVV10 without spin, then relaxed each glass's atoms and volume at 0 K. The melts were cooled under a load, which was chosen to bring six trial glasses near their measured densities. So fast a quench leaves more disorder than a real glass has, and the composition may really crystallise or unmix.", "cell": "Number 1 of 6. One cell's values scatter about the glass's.", "atoms_in_the_cell": {"Ge": 35, "S": 65}, "structure": {"method": "A learned potential's quench, last relaxed in r²SCAN+rVV10 by our DFT code.", "cubic_cell_side_angstrom": 13.979, "positions_angstrom": {"Ge": [[3.9, 4.14, 8.65], [11.71, 9.01, 6.12], [7.89, 2.95, 3.68], [10.24, 6.27, 7.7], [5.38, 0.67, 2.86], [10.86, 13.83, 13.69], [6.24, 6.03, 0.05], [4.61, 8.59, 6.81], [0.56, 3.98, 12.33], [0.14, 0.52, 13.17], [11.27, 6.14, 3.51], [13.86, 3.18, 3.95], [1.52, 6.65, 12.93], [6.31, 5.78, 7.97], [9.07, 3.43, 6.66], [2.12, 0.57, 4.56], [8.14, 13.68, 4.77], [8.23, 12.94, 11.51], [6.09, 3.29, 0.84], [1.93, 10.24, 12.23], [1.6, 12.9, 7.54], [8.65, 6.75, 13.92], [3.39, 8.96, 4.2], [1.56, 3.47, 6.24], [9.95, 11.78, 7.0], [8.44, 10.0, 11.81], [3.19, 10.98, 9.02], [11.16, 8.89, 0.55], [13.26, 11.34, 13.92], [13.74, 8.4, 4.05], [11.66, 3.09, 0.58], [7.91, 13.36, 8.14], [3.75, 8.44, 0.67], [1.6, 1.62, 10.15], [10.19, 7.44, 11.04]], "S": [[11.61, 8.64, 12.19], [2.93, 10.47, 0.25], [2.62, 4.8, 12.25], [11.56, 6.81, 9.39], [2.14, 6.99, 1.05], [13.55, 2.45, 6.04], [1.04, 1.56, 2.9], [3.74, 13.34, 3.61], [6.7, 0.14, 6.43], [4.37, 9.11, 8.93], [0.44, 13.05, 0.85], [9.3, 5.67, 12.06], [11.94, 3.74, 2.95], [1.46, 9.78, 3.52], [3.16, 7.3, 5.68], [12.25, 0.37, 11.99], [4.6, 10.35, 5.48], [5.41, 3.98, 7.0], [9.57, 11.96, 4.8], [3.5, 11.39, 11.15], [1.89, 4.81, 7.97], [10.09, 13.83, 7.87], [7.12, 13.25, 2.82], [8.42, 9.03, 13.86], [3.1, 1.84, 6.12], [1.38, 4.77, 4.43], [13.41, 5.81, 12.85], [13.57, 7.81, 6.25], [11.18, 4.57, 6.72], [4.92, 5.82, 9.73], [8.02, 11.14, 7.95], [2.04, 0.52, 12.03], [10.54, 6.43, 1.14], [6.6, 7.59, 6.76], [1.1, 10.85, 8.29], [8.34, 8.47, 10.23], [0.19, 2.62, 0.14], [13.6, 9.38, 0.79], [13.42, 6.7, 2.71], [3.78, 12.87, 7.96], [4.89, 8.67, 2.54], [11.88, 9.66, 3.99], [0.0, 11.29, 11.8], [0.44, 0.52, 8.61], [5.36, 5.13, 1.9], [6.22, 4.15, 12.78], [1.94, 8.17, 11.38], [5.13, 7.7, 13.04], [9.73, 7.99, 6.36], [8.78, 0.41, 13.1], [3.74, 2.23, 9.8], [11.33, 1.01, 1.51], [11.8, 10.72, 7.54], [7.17, 0.27, 10.0], [9.91, 11.56, 11.07], [5.76, 2.44, 4.13], [11.07, 11.72, 0.37], [8.4, 5.22, 8.61], [0.86, 12.94, 5.45], [9.43, 1.52, 4.49], [6.73, 11.39, 12.11], [13.92, 3.1, 10.41], [8.22, 2.99, 1.49], [8.24, 4.77, 4.82], [4.89, 1.42, 0.81]]}}, "density": {"method": "The volume that VASP's r²SCAN+rVV10 gave after the learned potential's quench.", "known_error": "It was about 4% under the measured density in 32 chalcogenide glasses and films.", "g_per_cm3": 2.81}, "thermal_conductivity": {"method": "Calculated by the harmonic theory of Allen and Feldman, in r²SCAN+rVV10 without spin, by our plane-wave PAW DFT code. That relaxed the cell's atoms again at its volume, to 0.003 eV/Å, and found its force constants by perturbation theory, at 300 eV and Γ. They were interpolated to 4×4×4 wavevectors, with the long-ranged forces of the Born charges. A mode's diffusivity sums its couplings to the others by the heat flux, and we gave that sum's delta function a Gaussian's standard deviation of 0.62 meV, which is four spacings of the lower half of the modes. The modes have Bose–Einstein statistics, and the structure is frozen at every temperature. Anharmonicity, the long free paths of sound waves, any electrons' heat and a film's interfaces are left out.", "known_error": "It usually reads low, and it failed its check on changes. For about 35 chalcogenide glasses and films at room temperature, it gave a median of about 0.75 of the measured value, and 0.6 to 1.15 for eight in ten. Most bulk selenides read about 0.7, as did Ge₂Sb₂Te₅, the best-measured film, while one laboratory's films and two Te-rich glasses mostly read high. It followed the changes among bulk Ge–Ga–Se glasses, but among like tellurides it did worse than assuming none. Other temperatures are unchecked, and many such glasses soften or crystallise below 600 K.", "at_300_k_w_per_m_k": 0.222, "along_x_y_and_z_at_300_k_w_per_m_k": [0.192, 0.25, 0.223], "by_temperature_w_per_m_k": {"100 K": 0.17, "150 K": 0.194, "200 K": 0.208, "250 K": 0.217, "300 K": 0.222, "400 K": 0.227, "500 K": 0.23, "600 K": 0.232}}, "dielectric_response": {"method": "Perturbation theory in r²SCAN+rVV10 by our DFT code, on one shifted k-point, with the ions' part from the harmonic modes at Γ. One soft mode can dominate that part in a cell.", "known_error": "These weren't checked against measurements, and defect levels in a quenched cell's gap can inflate them. In 99 chalcogenide cells the electronic constant was a median 6% above that of a method in VASP, and the static one 9%.", "electronic_dielectric_constant": 4.74, "static_dielectric_constant": 7.23, "mean_born_charges_e": {"Ge": 2.5, "S": -1.35}}, "run_times": ["r²SCAN+rVV10 relaxation, perturbation theory with a field and Allen–Feldman sums in our DFT code (100 atoms): 600 s on 16 vCPUs (AMD EPYC)."]}